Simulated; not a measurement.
{"subject": "A step of wet etching: the Ge–Si bond of Ge(SiH₃)(OH)₂–SiH₃, attacked in water by water, with 2 further water molecules", "context": "The cluster is a free molecule that stands for one site of SiGe, with no lattice to hold it. The etchant is met in rinses and every aqueous bath. Clusters and etchants are crossed systematically, so this needn't be a workable etch, and one step's rate isn't a film's etch rate.", "cluster_smiles": "[OH][Ge:1]([OH])([SiH3])[SiH3:2]", "etchant_smiles": "[OH2:3]", "numbered_atoms": "1 is the centre, 2 leaves it, and 3 or an atom like it attacks. Protons on N, O, S and halogens are free to move, so the names are of the starting forms.", "total_charge": 0, "method": {"search": "A learned potential (OrbMol-v2), with a correction for the solvent that we fitted to DFT, searched at random for the complexes, intermediates and saddles, with protons passing directly or by way of the other molecules. It kept only paths on which the named etchant breaks the named bond, though a water may bind the centre too, and which leave the cluster's other bonds whole. So an attack by another of the molecules, on another bond or on a capping group may be faster. Most of that search ran on a quicker network that we taught to copy the potential, which then refined the lowest. All structures are closed shells, so no path by way of radicals, or of the solid's own electrons and holes, was searched.", "structures_and_vibrations": "B3LYP-D4 in PySCF, in a C-PCM continuum of water with SMD's radii (but at least 2 Å for metals), then converged the lowest candidates, followed each saddle downhill to both its ends by relaxations in short steps, and gave the vibrations, by differences of its forces. Its basis is def2-SVP on H to F, and def2-TZVP on heavier atoms without the main groups' f functions, with diffuse functions on N, chalcogens and halogens. Every structure, vibration and energy here is from DFT or beyond. ", "energies": "Final energies are single points by PySCF, in the def2-TZVPD basis with density fitting, in SMD's continuum of water at 25 °C, with SMD18's radii for Br and I and at least 2 Å for each metal. Elements past Kr have def2's scalar-relativistic core potentials, and there is no other relativity, no spin–orbit coupling and no counterpoise correction. The second continuum is C-PCM, with 1.2 times the van der Waals radii (1.32 Å for H, and at least 2.4 Å for metals) and no surface tensions. The values in a vacuum are on the same structures. There most ions with two or more negative charges don't bind their last electrons, which only the basis holds in. CCSD(T) is a composite estimate of its basis limit in a vacuum, with ωB97M-V's solvation energy added: Hartree–Fock in quadruple zeta, MP2's correlation extrapolated from triple and quadruple zeta (both by PySCF), and Psi4's DLPNO-CCSD(T) less its local MP2 in triple zeta, with its normal cut-offs, but for a tight one on pairs and looser ones on triples. The bases are jun-cc-pV(n+d)Z for H, B to F and Al to Cl, cc-pwCVnZ for the d block, and aug-cc-pwCVnZ less its highest diffuse shell for the heavier p block, with core potentials from Cu on. The d block's outer cores and the heavier p block's d shells are correlated, and other cores are frozen. On 14 small reactions of ours, the local approximation was 0.014 eV (0.6% of their mean size) from canonical CCSD(T) on average, and at most 0.04 eV (3%), and bound every complex a little too weakly.", "charges_and_bond_orders": "Charges, Wiberg's bond orders (both in intrinsic atomic orbitals) and frontier levels are ωB97M-V's in SMD. Atoms are numbered by their lines in that point's own structure, and angles are in degrees.", "free_energies": "A free energy adds to each method's energy the zero-point and thermal terms of a rigid rotor and harmonic oscillator, with Grimme's free-rotor entropy for soft modes, at 1 mol/L. Each state is the lowest arrangement that was found for it, with no symmetry number or entropy of conformers, so values are for one bond. Changes of conformer and of hydrogen bonds, the moves of protons away from an intermediate's centre or within the reactants' and products' complexes, and a metal's uptake of water are all taken to be fast.", "barriers_and_rates": "The barrier is the largest rise in free energy along the path, from the separate reactants, their complex, or any intermediate that is reached before that rise's top. B3LYP-D4, with estimated thermal terms, judges which minima off the path are so reached. But where such a minimum seemed deep enough to raise the barrier, and its way in lay within about 30 kJ/mol of that top, ωB97M-V at 25 °C settles it for all methods. Every method's barrier is along the path that is lowest by ωB97M-V, which needn't be its own lowest. Rates are Eyring's, with no tunnelling or recrossing. The continuum is that of pure water at 25 °C at every temperature, which is a rough stand-in for a hot or concentrated bath, and its own entropy is counted in the energy. Bringing molecules together costs a gas's entropy here, so a barrier from the separate reactants probably grows too fast with temperature, by roughly 15 kJ/mol in 100 K, and these rates give no reliable activation energy."}, "known_errors": "These calculations missed their check against measurements, in every method. On 31 measured rates of molecules in water, ωB97M-V's barriers are 13 kJ/mol (17%) off on average, which is over a hundredfold in rate. It orders 49 of 53 clearly different pairs of molecules' rates rightly, but its differences are about as far off as the measured ones are large. Against 19 etch rates of Si, Ge and their compounds, each taken as one site's barrier, it's 27 kJ/mol (30%) off, and orders only 16 of 21 clear pairs rightly, so it doesn't predict selectivities. Its 22 activation energies are 30 kJ/mol (51%) too low on average. No molecule tested an oxidation, fluoride's attack on Si, or any bond of Si or Ge but Si–O, and nothing tested HfO₂, ZrO₂, a low-k film or any III–V compound but AlN. For bonds of Ge, ωB97M-V rightly makes SiGe slower than Si in TMAH, but with a barrier 40 kJ/mol (46%) too high. That of Ge in H₂O₂ is 57 (83%) too high, which wrongly makes it slower than Si there, though it really etches far faster. In our own tests, three new searches in place of the one, with an earlier and less thorough way of following them up, moved 102 barriers by 4 kJ/mol (6%) on average, 13 of them by over 10, and by at most 26. Converging and vibrating the structures again in a triple-zeta basis on every atom moved 21 smaller cases' barriers by 1.2 kJ/mol (1.4%) on average, and by at most 4. The forces leave out the grid's response. Adding it, on a finer grid, moved 34 structures' free energies by 0.3 kJ/mol on average (0.4% of a typical barrier), and by at most 3.", "separate_reactants": {"about": "The zero of every level is the cluster alone at 1 mol/L, and the etchant together with its waters at 18.4 mol/L, which is pure water's 55.3 shared among such clusters, each in the continuum.", "cluster": {"centre": "Ge2", "centre's_charge": 0.85, "centre's_neighbours": [{"atoms": "Ge2–Si5", "group": "SiH₃, which leaves", "length_ang": 2.409, "bond_order": 0.93, "charge": 0.41}, {"atoms": "Ge2–O1", "group": "OH", "length_ang": 1.83, "bond_order": 0.74, "charge": -0.89, "hydrogen_bonds_accepted": 0, "angle_from_the_leaving_atom": 109}, {"atoms": "Ge2–O3", "group": "OH", "length_ang": 1.83, "bond_order": 0.74, "charge": -0.89, "hydrogen_bonds_accepted": 0, "angle_from_the_leaving_atom": 110}, {"atoms": "Ge2–Si4", "group": "SiH₃", "length_ang": 2.398, "bond_order": 0.96, "charge": 0.44, "angle_from_the_leaving_atom": 123}], "highest_filled_eV": -9.511, "lowest_empty_eV": 0.824}, "etchant_with_its_waters": {"molecules": "3 H₂O", "highest_filled_eV": -11.383}}, "mechanism": "direct: no adduct of the new group was found to lie on the path", "lowest_path_found": [{"point": "the reactants' complex", "molecules": "GeSi₂H₈O₂ + 3 H₂O", "free_energy_at_25_C_kJ_per_mol": {"ωB97M-V": 16.7, "PBE0-D3(BJ)": 11.2, "r²SCAN-D4": 10.2, "LC-ωPBE-D3(BJ)": 17.4, "ωB97M-V in C-PCM": 12.1}, "energy_without_thermal_terms_by_ωB97M-V_kJ_per_mol": -38.4, "centre": "Ge2", "centre's_charge": 0.84, "centre's_neighbours": [{"atoms": "Ge2–Si5", "group": "SiH₃, which leaves", "length_ang": 2.403, "bond_order": 0.95, "charge": 0.43}, {"atoms": "Ge2–O1", "group": "OH", "length_ang": 1.844, "bond_order": 0.7, "charge": -0.84, "hydrogen_bonds_accepted": 1, "angle_from_the_leaving_atom": 108}, {"atoms": "Ge2–O3", "group": "OH", "length_ang": 1.812, "bond_order": 0.79, "charge": -0.9, "hydrogen_bonds_accepted": 0, "angle_from_the_leaving_atom": 105}, {"atoms": "Ge2–Si4", "group": "SiH₃", "length_ang": 2.405, "bond_order": 0.94, "charge": 0.41, "angle_from_the_leaving_atom": 122}]}, {"point": "saddle 1", "what": "Between the two ends of its descents, Ge2–O6 forms and Ge2–Si5 breaks.", "unstable_mode_per_cm": "82i", "that_mode_mostly_changes": ["Ge2–Si5"], "free_energy_at_25_C_kJ_per_mol": {"ωB97M-V": 163.8, "PBE0-D3(BJ)": 158.4, "r²SCAN-D4": 156.2, "LC-ωPBE-D3(BJ)": 176.6, "ωB97M-V in C-PCM": 168.6}, "energy_without_thermal_terms_by_ωB97M-V_kJ_per_mol": 115.4, "centre": "Ge2", "centre's_charge": 1.25, "centre's_neighbours": [{"atoms": "Ge2–Si5", "group": "SiH₃, which leaves", "length_ang": 3.397, "bond_order": 0.19, "charge": -0.23}, {"atoms": "Ge2–O1", "group": "OH", "length_ang": 1.814, "bond_order": 0.73, "charge": -0.89, "hydrogen_bonds_accepted": 0, "angle_from_the_leaving_atom": 169}, {"atoms": "Ge2–O3", "group": "OH", "length_ang": 1.792, "bond_order": 0.79, "charge": -0.86, "hydrogen_bonds_accepted": 0, "angle_from_the_leaving_atom": 76}, {"atoms": "Ge2–Si4", "group": "SiH₃", "length_ang": 2.382, "bond_order": 0.92, "charge": 0.45, "angle_from_the_leaving_atom": 73}, {"atoms": "Ge2–O6", "group": "OH₂", "length_ang": 1.906, "bond_order": 0.55, "charge": -0.69, "hydrogen_bonds_accepted": 0, "angle_from_the_leaving_atom": 88}]}, {"point": "intermediate 1", "what": "an intermediate with the bond broken and a new group on the centre", "molecules": "GeSiH₇O₃⁺ + SiH₃⁻ + 2 H₂O", "free_energy_at_25_C_kJ_per_mol": {"ωB97M-V": 158.4, "PBE0-D3(BJ)": 151.5, "r²SCAN-D4": 146.7, "LC-ωPBE-D3(BJ)": 169.2, "ωB97M-V in C-PCM": 165.8}, "energy_without_thermal_terms_by_ωB97M-V_kJ_per_mol": 113.7, "centre": "Ge2", "centre's_charge": 1.33, "centre's_neighbours": [{"atoms": "Ge2–Si5", "group": "SiH₃, which leaves", "length_ang": 4.118, "bond_order": 0, "charge": -0.28}, {"atoms": "Ge2–O1", "group": "OH", "length_ang": 1.778, "bond_order": 0.81, "charge": -0.87, "hydrogen_bonds_accepted": 0, "angle_from_the_leaving_atom": 53}, {"atoms": "Ge2–O3", "group": "OH", "length_ang": 1.78, "bond_order": 0.82, "charge": -0.85, "hydrogen_bonds_accepted": 0, "angle_from_the_leaving_atom": 152}, {"atoms": "Ge2–Si4", "group": "SiH₃", "length_ang": 2.397, "bond_order": 0.91, "charge": 0.45, "angle_from_the_leaving_atom": 73}, {"atoms": "Ge2–O6", "group": "OH₂", "length_ang": 1.907, "bond_order": 0.54, "charge": -0.7, "hydrogen_bonds_accepted": 0, "angle_from_the_leaving_atom": 95}], "imaginary_modes_counted_as_real_per_cm": ["36i"]}, {"point": "saddle 2", "what": "Between the two ends of its descents, H9 moves from O1 to O7 and H19 moves from O7 to Si5.", "unstable_mode_per_cm": "651i", "that_mode_mostly_changes": ["O7–H9", "O1–H9"], "free_energy_at_25_C_kJ_per_mol": {"ωB97M-V": 152.5, "PBE0-D3(BJ)": 143.9, "r²SCAN-D4": 137.6, "LC-ωPBE-D3(BJ)": 160.7, "ωB97M-V in C-PCM": 157.9}, "energy_without_thermal_terms_by_ωB97M-V_kJ_per_mol": 115.9, "note": "By ωB97M-V, with the thermal terms, it lies under a neighbouring minimum, and so is no barrier from that side.", "centre": "Ge2", "centre's_charge": 1.32, "centre's_neighbours": [{"atoms": "Ge2–Si5", "group": "SiH₃, which leaves", "length_ang": 4.027, "bond_order": 0, "charge": -0.23}, {"atoms": "Ge2–O1", "group": "OH₂", "length_ang": 1.859, "bond_order": 0.62, "charge": -0.75, "hydrogen_bonds_accepted": 0, "angle_from_the_leaving_atom": 86}, {"atoms": "Ge2–O3", "group": "OH", "length_ang": 1.788, "bond_order": 0.79, "charge": -0.86, "hydrogen_bonds_accepted": 0, "angle_from_the_leaving_atom": 65}, {"atoms": "Ge2–Si4", "group": "SiH₃", "length_ang": 2.401, "bond_order": 0.91, "charge": 0.43, "angle_from_the_leaving_atom": 70}, {"atoms": "Ge2–O6", "group": "OH", "length_ang": 1.79, "bond_order": 0.79, "charge": -0.86, "hydrogen_bonds_accepted": 0, "angle_from_the_leaving_atom": 163}], "other_changing_bonds": [{"atoms": "O1–H9", "length_ang": 1.18, "bond_order": 0.45}, {"atoms": "O7–H9", "length_ang": 1.238, "bond_order": 0.39}, {"atoms": "O7–H19", "length_ang": 1.048, "bond_order": 0.63}], "other_imaginary_modes_counted_as_real_per_cm": ["76i"]}, {"point": "the products' complex", "molecules": "GeSiH₆O₃ + SiH₄ + 2 H₂O", "free_energy_at_25_C_kJ_per_mol": {"ωB97M-V": -12.1, "PBE0-D3(BJ)": 0.3, "r²SCAN-D4": -12.4, "LC-ωPBE-D3(BJ)": -4.0, "ωB97M-V in C-PCM": -12.9}, "energy_without_thermal_terms_by_ωB97M-V_kJ_per_mol": -54.5, "centre": "Ge2", "centre's_charge": 1.32, "centre's_neighbours": [{"atoms": "Ge2–Si5", "group": "SiH₄, which leaves", "length_ang": 4.227, "bond_order": 0, "charge": 0.58}, {"atoms": "Ge2–O1", "group": "OH", "length_ang": 1.814, "bond_order": 0.72, "charge": -0.84, "hydrogen_bonds_accepted": 1}, {"atoms": "Ge2–O3", "group": "OH", "length_ang": 1.803, "bond_order": 0.75, "charge": -0.88, "hydrogen_bonds_accepted": 0}, {"atoms": "Ge2–Si4", "group": "SiH₃", "length_ang": 2.394, "bond_order": 0.92, "charge": 0.43}, {"atoms": "Ge2–O6", "group": "OH", "length_ang": 1.788, "bond_order": 0.8, "charge": -0.89, "hydrogen_bonds_accepted": 0}]}], "barrier": {"at_25_C_kJ_per_mol": {"ωB97M-V": 163.8, "PBE0-D3(BJ)": 158.4, "r²SCAN-D4": 156.2, "LC-ωPBE-D3(BJ)": 176.6, "ωB97M-V in C-PCM": 168.6}, "range_over_the_methods_kJ_per_mol": 20.4, "that_range_as_percent_of_ωB97M-V's_barrier": 12, "by_ωB97M-V_it_runs": "from the separate reactants to saddle 1", "its_parts_by_ωB97M-V_kJ_per_mol": {"energy_in_a_vacuum": 119.0, "the_continuum": -3.6, "zero_point_energy": 3.3, "thermal_enthalpy": -2.9, "minus_T_times_entropy": 48.0}, "the_same_rise_by_the_structures'_B3LYP-D4_kJ_per_mol": 177.5}, "rates": [{"celsius": 25, "barrier_by_ωB97M-V_kJ_per_mol": 163.8, "log10_of_the_rate_per_second_in_pure_water": {"ωB97M-V": -15.9, "PBE0-D3(BJ)": -14.9, "r²SCAN-D4": -14.6, "LC-ωPBE-D3(BJ)": -18.1, "ωB97M-V in C-PCM": -16.8}}, {"celsius": 80, "barrier_by_ωB97M-V_kJ_per_mol": 172.8, "log10_of_the_rate_per_second_in_pure_water": {"ωB97M-V": -12.7, "PBE0-D3(BJ)": -11.9, "r²SCAN-D4": -11.6, "LC-ωPBE-D3(BJ)": -14.6, "ωB97M-V in C-PCM": -13.4}}, {"celsius": 160, "barrier_by_ωB97M-V_kJ_per_mol": 186.0, "log10_of_the_rate_per_second_in_pure_water": {"ωB97M-V": -9.5, "PBE0-D3(BJ)": -8.8, "r²SCAN-D4": -8.6, "LC-ωPBE-D3(BJ)": -11.0, "ωB97M-V in C-PCM": -10.1}}], "another_path": {"mechanism": "direct: no adduct of the new group was found to lie on the path", "points": ["the reactants' complex", {"point": "saddle 3", "what": "Between the two ends of its descents, Ge2–O8 forms, Ge2–Si5 breaks and H21 moves from O8 to O6.", "unstable_mode_per_cm": "34i", "that_mode_mostly_changes": ["Ge2–Si5"], "free_energy_at_25_C_kJ_per_mol": {"ωB97M-V": 164.5, "PBE0-D3(BJ)": 156.7, "r²SCAN-D4": 151.5, "LC-ωPBE-D3(BJ)": 174.8, "ωB97M-V in C-PCM": 172.1}, "energy_without_thermal_terms_by_ωB97M-V_kJ_per_mol": 112.1, "centre": "Ge2", "centre's_charge": 1.28, "centre's_neighbours": [{"atoms": "Ge2–Si5", "group": "SiH₃, which leaves", "length_ang": 3.588, "bond_order": 0.09, "charge": -0.29}, {"atoms": "Ge2–O1", "group": "OH", "length_ang": 1.797, "bond_order": 0.79, "charge": -0.87, "hydrogen_bonds_accepted": 0, "angle_from_the_leaving_atom": 169}, {"atoms": "Ge2–O3", "group": "OH", "length_ang": 1.822, "bond_order": 0.7, "charge": -0.83, "hydrogen_bonds_accepted": 1, "angle_from_the_leaving_atom": 82}, {"atoms": "Ge2–Si4", "group": "SiH₃", "length_ang": 2.386, "bond_order": 0.92, "charge": 0.45, "angle_from_the_leaving_atom": 75}, {"atoms": "Ge2–O8", "group": "OH", "length_ang": 1.834, "bond_order": 0.68, "charge": -0.81, "hydrogen_bonds_accepted": 1, "angle_from_the_leaving_atom": 67}], "other_changing_bonds": [{"atoms": "O6–H21", "length_ang": 1.057, "bond_order": 0.59}, {"atoms": "O8–H21", "length_ang": 1.454, "bond_order": 0.23}]}, {"point": "intermediate 2", "what": "an intermediate with the bond broken and a new group on the centre", "molecules": "GeSiH₆O₃ + SiH₃⁻ + H₃O⁺ + H₂O", "free_energy_at_25_C_kJ_per_mol": {"ωB97M-V": 158.4, "PBE0-D3(BJ)": 148.8, "r²SCAN-D4": 141.8, "LC-ωPBE-D3(BJ)": 167.4, "ωB97M-V in C-PCM": 163.8}, "energy_without_thermal_terms_by_ωB97M-V_kJ_per_mol": 115.8, "centre": "Ge2", "centre's_charge": 1.32, "centre's_neighbours": [{"atoms": "Ge2–Si5", "group": "SiH₃, which leaves", "length_ang": 4.172, "bond_order": 0, "charge": -0.23}, {"atoms": "Ge2–O1", "group": "OH", "length_ang": 1.8, "bond_order": 0.78, "charge": -0.88, "hydrogen_bonds_accepted": 0, "angle_from_the_leaving_atom": 128}, {"atoms": "Ge2–O3", "group": "OH", "length_ang": 1.818, "bond_order": 0.71, "charge": -0.84, "hydrogen_bonds_accepted": 1, "angle_from_the_leaving_atom": 120}, {"atoms": "Ge2–Si4", "group": "SiH₃", "length_ang": 2.391, "bond_order": 0.92, "charge": 0.43, "angle_from_the_leaving_atom": 69}, {"atoms": "Ge2–O6", "group": "OH", "length_ang": 1.802, "bond_order": 0.74, "charge": -0.81, "hydrogen_bonds_accepted": 1, "angle_from_the_leaving_atom": 46}]}, {"point": "saddle 4", "what": "Between the two ends of its descents, H17 moves from O8 to O6 and H18 moves from O6 to Si5.", "unstable_mode_per_cm": "338i", "that_mode_mostly_changes": ["O6–H17", "O8–H17", "Si5–H18"], "free_energy_at_25_C_kJ_per_mol": {"ωB97M-V": 152.0, "PBE0-D3(BJ)": 140.8, "r²SCAN-D4": 132.4, "LC-ωPBE-D3(BJ)": 159.2, "ωB97M-V in C-PCM": 155.3}, "energy_without_thermal_terms_by_ωB97M-V_kJ_per_mol": 118.1, "note": "By ωB97M-V, with the thermal terms, it lies under a neighbouring minimum, and so is no barrier from that side.", "centre": "Ge2", "centre's_charge": 1.32, "centre's_neighbours": [{"atoms": "Ge2–Si5", "group": "SiH₃, which leaves", "length_ang": 4.161, "bond_order": 0, "charge": -0.18}, {"atoms": "Ge2–O1", "group": "OH", "length_ang": 1.8, "bond_order": 0.78, "charge": -0.88, "hydrogen_bonds_accepted": 0, "angle_from_the_leaving_atom": 127}, {"atoms": "Ge2–O3", "group": "OH", "length_ang": 1.816, "bond_order": 0.72, "charge": -0.84, "hydrogen_bonds_accepted": 1, "angle_from_the_leaving_atom": 121}, {"atoms": "Ge2–Si4", "group": "SiH₃", "length_ang": 2.391, "bond_order": 0.92, "charge": 0.43, "angle_from_the_leaving_atom": 70}, {"atoms": "Ge2–O6", "group": "OH", "length_ang": 1.804, "bond_order": 0.73, "charge": -0.8, "hydrogen_bonds_accepted": 1, "angle_from_the_leaving_atom": 44}], "other_changing_bonds": [{"atoms": "Si5–H18", "length_ang": 2.05, "bond_order": 0.34}, {"atoms": "O6–H17", "length_ang": 1.298, "bond_order": 0.34}, {"atoms": "O6–H18", "length_ang": 1.09, "bond_order": 0.55}, {"atoms": "O8–H17", "length_ang": 1.132, "bond_order": 0.49}]}, "the products' complex"], "barrier_at_25_C_kJ_per_mol": {"ωB97M-V": 164.5, "PBE0-D3(BJ)": 156.7, "r²SCAN-D4": 151.5, "LC-ωPBE-D3(BJ)": 174.8, "ωB97M-V in C-PCM": 172.1}}, "a_third_path": {"mechanism": "direct: no adduct of the new group was found to lie on the path", "points": ["the reactants' complex", {"point": "saddle 5", "what": "Between the two ends of its descents, Ge2–O7 forms, Ge2–Si5 breaks and H20 moves from O7 to Si5.", "unstable_mode_per_cm": "97i", "that_mode_mostly_changes": ["Si5–H20", "Ge2–Si5"], "free_energy_at_25_C_kJ_per_mol": {"ωB97M-V": 165.4, "PBE0-D3(BJ)": 157.5, "r²SCAN-D4": 153.2, "LC-ωPBE-D3(BJ)": 177.3, "ωB97M-V in C-PCM": 166.2}, "energy_without_thermal_terms_by_ωB97M-V_kJ_per_mol": 113.9, "centre": "Ge2", "centre's_charge": 1.25, "centre's_neighbours": [{"atoms": "Ge2–Si5", "group": "SiH₃, which leaves", "length_ang": 3.361, "bond_order": 0.18, "charge": -0.24}, {"atoms": "Ge2–O1", "group": "OH", "length_ang": 1.813, "bond_order": 0.73, "charge": -0.83, "hydrogen_bonds_accepted": 1, "angle_from_the_leaving_atom": 166}, {"atoms": "Ge2–O3", "group": "OH", "length_ang": 1.789, "bond_order": 0.79, "charge": -0.85, "hydrogen_bonds_accepted": 0, "angle_from_the_leaving_atom": 82}, {"atoms": "Ge2–Si4", "group": "SiH₃", "length_ang": 2.387, "bond_order": 0.91, "charge": 0.46, "angle_from_the_leaving_atom": 77}, {"atoms": "Ge2–O7", "group": "OH₂", "length_ang": 1.915, "bond_order": 0.53, "charge": -0.69, "hydrogen_bonds_accepted": 0, "angle_from_the_leaving_atom": 71}], "other_changing_bonds": [{"atoms": "Si5–H20", "length_ang": 2.424, "bond_order": 0.11}]}, "the products' complex"], "barrier_at_25_C_kJ_per_mol": {"ωB97M-V": 165.4, "PBE0-D3(BJ)": 157.5, "r²SCAN-D4": 153.2, "LC-ωPBE-D3(BJ)": 177.3, "ωB97M-V in C-PCM": 166.2}}, "net_reaction": {"about": "That bond's reaction with the neutral reagent, between separate molecules in the continuum with no explicit water, each at 1 mol/L but for water, which is pure. Against eight measured equilibria, ωB97M-V's net reactions are 28 kJ/mol (109%) too favourable for the four in which HF replaces a borate's OH, and 6 (47%) off on average for the rest.", "smiles": "O + [OH][Ge]([OH])([SiH3])[SiH3] >> [OH][Ge]([OH])([OH])[SiH3] + [SiH4]", "free_energy_at_25_C_kJ_per_mol": {"ωB97M-V": -41.9, "PBE0-D3(BJ)": -27.2, "r²SCAN-D4": -40.2, "LC-ωPBE-D3(BJ)": -33.3, "CCSD(T)": -37.3, "ωB97M-V in C-PCM": -43.0}, "energy_without_thermal_terms_by_ωB97M-V_kJ_per_mol": -25.1}, "other_saddles_or_held_points": {"about": "These are the structures' own B3LYP-D4 energies, with no thermal terms, above the reactants' complex. None is on the paths above.", "list": [{"between": ["the reactants' complex", "an adduct"], "is_a_saddle": true, "energy_kJ_per_mol": 91.3, "changing_bonds_ang": ["O–H 1.12", "Ge–O 2.28", "O–H 1.28", "O–H 1.33", "O–H 1.15"]}]}, "starts_in_the_search": 8632, "series": ["Ge–SiH₃, with OH or SiH₃ on the centre, in which what changes is the number of SiH₃ groups on the centre", "Ge(SiH₃)–SiH₃, with H or OH on the centre, in which what changes is the number of OH groups on the centre", "Ge(SiH₃)–SiH₃, with OH or F on the centre, in which what changes is the number of F groups on the centre", "M(OH)₂ with two M′H₃ groups, one of which leaves, in which what changes is the elements M and M′", "Ge(SiH₃)(OH)₂–SiH₃ with each etchant"], "structures_ang": {"the separate cluster": ["O -0.869 -1.745 0.795", "Ge -0.064 -0.153 0.389", "O 0.074 0.758 1.970", "Si 2.197 -0.765 -0.128", "Si -1.464 1.079 -1.136", "H -1.830 -1.659 0.901", "H -0.764 1.171 2.234", "H 2.761 -1.532 1.010", "H 2.994 0.466 -0.354", "H 2.204 -1.599 -1.355", "H -0.835 2.392 -1.423", "H -1.609 0.303 -2.392", "H -2.795 1.282 -0.510"], "the reactants' complex": ["O -1.656 0.044 -0.890", "Ge -0.782 1.048 0.387", "O -0.670 0.000 1.860", "Si 1.381 1.401 -0.603", "Si -2.217 2.864 1.034", "O -0.364 -2.012 -2.108", "O 1.583 -1.540 1.821", "O 1.669 -2.909 -0.533", "H -2.579 -0.145 -0.655", "H 0.138 -0.574 1.845", "H 2.321 1.846 0.455", "H 1.863 0.140 -1.213", "H 1.268 2.454 -1.643", "H -3.506 2.311 1.520", "H -1.562 3.640 2.116", "H -2.456 3.742 -0.138", "H -1.015 -2.708 -2.282", "H -0.871 -1.289 -1.657", "H 1.657 -2.017 0.954", "H 2.375 -0.984 1.874", "H 2.484 -2.730 -1.027", "H 0.938 -2.583 -1.118"], "saddle 1": ["O -0.910 -2.759 0.833", "Ge -0.135 -1.347 -0.002", "O -1.262 -1.401 -1.395", "Si 2.246 -1.409 0.009", "Si 0.924 1.155 -2.041", "O -0.789 0.002 1.175", "O -3.312 0.456 0.999", "O 0.441 2.243 1.344", "H -0.418 -3.028 1.624", "H -0.964 -0.699 -2.006", "H 2.725 -0.061 0.381", "H 2.708 -2.417 1.002", "H 2.655 -1.805 -1.355", "H 0.120 1.839 -3.139", "H 1.223 2.416 -1.226", "H 2.259 1.084 -2.764", "H -0.287 0.896 1.243", "H -1.796 0.181 1.114", "H -3.813 -0.020 1.682", "H -3.635 0.097 0.156", "H 1.220 2.183 1.921", "H 0.800 2.393 0.445"], "intermediate 1": ["O -0.341 1.638 0.689", "Ge -0.159 0.894 -0.916", "O 0.386 2.283 -1.886", "Si -1.821 -0.630 -1.728", "Si -2.026 -0.759 2.362", "O 1.450 -0.115 -0.737", "O 3.621 1.258 -0.600", "O 1.149 -1.505 1.369", "H -0.710 0.944 1.309", "H 0.356 2.113 -2.842", "H -1.602 -1.904 -1.010", "H -1.602 -0.773 -3.186", "H -3.137 -0.031 -1.427", "H -3.323 -0.647 1.573", "H -2.122 -2.239 2.705", "H -2.527 -0.200 3.685", "H 1.400 -0.730 0.097", "H 2.309 0.445 -0.683", "H 3.466 2.108 -0.157", "H 3.942 1.494 -1.486", "H 1.042 -2.455 1.204", "H 0.249 -1.189 1.666"], "saddle 2": ["O 0.055 -0.978 -1.188", "Ge -0.061 -1.169 0.657", "O -1.616 -0.438 1.151", "Si 1.978 -0.362 1.634", "Si -0.073 2.856 0.765", "O -0.519 -2.889 0.848", "O 0.722 1.230 -1.907", "O -2.025 -1.876 -2.516", "H 0.392 0.081 -1.584", "H -1.519 0.520 1.322", "H 1.610 0.641 2.654", "H 2.646 -1.533 2.250", "H 2.797 0.211 0.546", "H -0.869 4.121 0.485", "H 0.873 3.410 1.816", "H -1.075 2.212 1.726", "H 0.215 -3.497 0.663", "H -0.750 -1.317 -1.697", "H 0.535 1.786 -1.039", "H 1.685 1.261 -2.041", "H -2.842 -1.449 -2.210", "H -2.159 -2.820 -2.333"], "the products' complex": ["O -1.471 0.923 -0.105", "Ge -1.174 -0.863 -0.224", "O -2.433 -1.333 0.979", "Si -1.365 -1.792 -2.422", "Si 2.551 0.845 -1.262", "O 0.441 -1.247 0.440", "O 0.975 0.038 2.796", "O -1.000 1.895 2.426", "H -0.955 1.425 -0.757", "H -2.477 -2.295 1.103", "H -0.305 -1.189 -3.262", "H -2.710 -1.458 -2.944", "H -1.187 -3.259 -2.315", "H 2.801 -0.551 -1.693", "H 2.774 0.979 0.197", "H 3.487 1.748 -1.980", "H 0.639 -0.788 1.298", "H 1.160 1.234 -1.598", "H 1.843 0.466 2.730", "H 0.319 0.777 2.732", "H -0.710 2.818 2.366", "H -1.203 1.626 1.498"], "saddle 3": ["O -1.500 1.923 -1.140", "Ge -0.267 0.632 -0.936", "O 0.806 1.360 0.344", "Si 0.774 0.051 -3.002", "Si 1.676 -2.299 -0.223", "O -2.185 -0.072 2.115", "O -0.587 1.782 2.626", "O -1.233 -0.696 -0.119", "H -1.996 2.101 -0.324", "H 1.577 0.799 0.532", "H 2.214 -0.149 -2.734", "H 0.572 1.166 -3.961", "H 0.122 -1.184 -3.488", "H 2.313 -3.030 -1.395", "H 2.889 -1.467 0.184", "H 1.829 -3.398 0.821", "H -2.073 -0.798 2.754", "H -1.552 0.724 2.404", "H -0.017 1.721 1.813", "H -1.001 2.659 2.596", "H -1.808 -0.394 1.182", "H -0.553 -1.432 -0.050"], "intermediate 2": ["O 1.993 -1.546 -1.227", "Ge 0.975 -0.131 -0.777", "O 1.898 0.802 0.481", "Si 0.342 1.095 -2.729", "Si -3.171 0.263 -1.017", "O -0.400 -0.758 0.204", "O 1.909 0.004 3.051", "O -0.282 -1.161 2.639", "H 2.243 -2.089 -0.461", "H 2.718 1.191 0.134", "H 1.586 1.474 -3.441", "H -0.499 0.210 -3.565", "H -0.399 2.293 -2.281", "H -3.602 -0.230 -2.392", "H -3.410 1.750 -1.242", "H -4.461 -0.047 -0.268", "H -0.359 -1.011 1.575", "H -1.330 -0.430 -0.166", "H 1.833 0.776 3.634", "H 1.999 0.366 2.129", "H -0.204 -2.116 2.810", "H 0.621 -0.706 2.911"], "saddle 4": ["O 1.988 -1.524 -1.245", "Ge 0.989 -0.103 -0.771", "O 1.923 0.802 0.497", "Si 0.352 1.153 -2.704", "Si -3.154 0.215 -0.990", "O -0.402 -0.720 0.197", "O 1.884 0.011 3.081", "O -0.304 -1.202 2.575", "H 2.244 -2.073 -0.485", "H 2.757 1.166 0.158", "H 1.587 1.455 -3.466", "H -0.576 0.320 -3.499", "H -0.296 2.394 -2.228", "H -3.733 -0.593 -2.140", "H -3.284 1.602 -1.594", "H -4.375 0.240 -0.085", "H -0.361 -0.998 1.464", "H -1.370 -0.395 -0.184", "H 1.778 0.785 3.656", "H 1.987 0.370 2.162", "H -0.199 -2.159 2.713", "H 0.566 -0.746 2.887"], "saddle 5": ["O -0.414 -2.182 0.191", "Ge -0.162 -0.578 -0.615", "O 1.625 -0.636 -0.532", "Si -1.402 -0.233 -2.625", "Si 0.468 2.635 -1.372", "O 0.801 -2.445 2.633", "O -0.783 0.523 0.823", "O 0.258 0.134 3.054", "H -1.338 -2.479 0.168", "H 2.020 0.164 -0.917", "H -1.922 -1.537 -3.108", "H -2.505 0.686 -2.276", "H -0.461 0.355 -3.601", "H -0.211 3.255 -2.577", "H 0.823 3.900 -0.610", "H 1.830 2.346 -1.985", "H 0.304 -3.063 3.191", "H 0.344 -2.457 1.756", "H -0.317 0.388 1.778", "H -0.564 1.431 0.462", "H 1.087 0.628 3.152", "H 0.517 -0.831 3.010"]}, "run_times": ["search by a learned potential (OrbMol-v2) plus a model of solvation, 4 runs (9 to 22 atoms): 35 to 1,470 s each on 16 vCPUs (AMD EPYC).", "convergence of saddles, with the descents to their ends, by B3LYP-D4 in C-PCM water, in PySCF, 8 runs (22 atoms): 167 to 1,319 s each on 8 vCPUs (AMD EPYC, Intel Xeon).", "relaxation of the lowest candidates by B3LYP-D4 in C-PCM water, in PySCF, 5 runs (22 atoms): 159 to 621 s each on 8 vCPUs (AMD EPYC, Intel Xeon).", "vibrations by B3LYP-D4 in C-PCM water, in PySCF, 10 runs (13 to 22 atoms): 110 to 672 s each on 16 vCPUs (AMD EPYC, Intel Xeon).", "def2-TZVPD single points in PySCF, in four functionals in SMD water, and in ωB97M-V also in C-PCM and a vacuum, 15 runs (3 to 22 atoms): 18 to 633 s each on 4 vCPUs (AMD EPYC, Intel Xeon).", "relaxation of the lowest candidates by B3LYP-D4 in C-PCM water, in PySCF, 5 runs (3 to 13 atoms): 15 to 128 s each on 4 vCPUs (AMD EPYC).", "vibrations by B3LYP-D4 in C-PCM water, in PySCF, 4 runs (3 to 11 atoms): 7 to 236 s each on 4 vCPUs (AMD EPYC, Intel Xeon).", "search by a learned potential (OrbMol-v2) plus a model of solvation, 2 runs (3 to 5 atoms): 10 to 16 s each on 4 vCPUs (AMD EPYC)."]}